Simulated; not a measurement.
{"formula": "Zr3Ti3GaSb2", "space_group": "P-62m", "property": "a calculation that gave no result", "of": {"calculation": "a search for hops corrected by DFT", "settings": {"ion": "Ti", "by": "interstitial", "directions": 3}}, "method": {"name": "a search for hops corrected by DFT, for the crystal as relaxed in r²SCAN", "program": "UPET 0.3.1, and the DFT code"}, "structure": {"cell": {"a": 7.252, "c": 3.935}, "sites": [["Zr", "3f", 0.3985, 0, 0], ["Ti", "3g", 0.7678, 0, 0.5], ["Ga", "1a", 0, 0, 0], ["Sb", "2d", "1/3", "2/3", 0.5]], "relaxed_in": "r²SCAN", "starting_structure": "a calculated one from the Open Quantum Materials Database"}, "ground_state": {"method": "r²SCAN", "program": "dft", "energy_above_hull_meV_per_atom": 0, "magnetic_order": "none"}, "notes_on_the_results": {"notes": ["No barrier is given for interstitial Ti in all three directions, since DFT moves the atoms at the two ends of one hop by over a third of its length in all, so one end may have slid into the other. The search ran in the learned potential PET-MAD, in a supercell of 54 atoms that repeats every 10.7 Å, with the crystal's lattice held. The interstitial is neutral, since the crystal is a metal. As the potential relaxes it in this supercell, without DFT, the interstitial can rest in several forms. Form A is at (0.13, 0.13, 0.00), with 4 Ti at 2.38 to 2.73 Å, 1 Ga at 2.41 Å and 2 Zr at 2.67 to 2.81 Å (1 atom of Ga has moved 1.6 Å). Form B, which is 0.01 eV higher, is a pair of Ti atoms 2.21 Å apart that share one Ti site. Form C, which is 0.07 eV higher, is at (0.16, 0.24, 0.16), with 1 Ti at 2.07 Å, 1 Ga at 2.48 Å and 3 Zr at 2.60 to 3.03 Å. Form D, which is 0.52 eV higher, is at (0.00, 0.27, 0.20), with 1 Zr at 2.24 Å, 2 Ti at 2.45 Å and 1 Ga at 2.51 Å (1 atom of Zr has moved 1.1 Å). In r²SCAN, form A is the lowest, and form C is 0.24 eV higher and form B is 0.28 eV higher. Energies are counted from the interstitial's lowest form, and the potential's values, in the same supercell, are in brackets. Those values, all of the potential's other figures below and the lengths of the hops come from structures that the potential relaxed and DFT didn't. The interstitial's hop calculated in r²SCAN is one from form C to form D, of 3.86 Å, with its saddle at 1.36 eV (1.43). The potential's own energies, on structures that it relaxed and DFT didn't, give 1.43 eV in this supercell. Taken as they stand, DFT's give a path in all three directions at 1.36 eV. That figure fails a check, so it may be far off, and doesn't count as a value. The path also needs 3 other kinds of hop, with lower saddles, which only the potential calculated. In the supercell the potential has 0.13 eV for the saddle that limits its own easiest path, and on the same structures, with no atom moved, a second potential, PET-OMat, has 0.15 eV."]}, "run_times": {"this_calculation": ["The learned potential PET-MAD, relaxations and nudged elastic bands for an interstitial's hops, then single points of the smaller cell in PET-OMat (55 atoms, at least 23 paths, minima and saddles relaxed again with 325 atoms): 3.3 h on 16 vCPUs (AMD EPYC).", "The learned potential PET-MAD, finite-difference Hessian to precondition DFT's steps, 4 runs (55 atoms): 42 to 61 s each on 4 vCPUs, summing to 3.3 min.", "r²SCAN single point, 13 runs (55 atoms, 4×4×4 k-mesh): 75 s to 3.9 min each on 16 vCPUs, summing to 30 min.", "Together these used 61 vCPU-hours."]}}